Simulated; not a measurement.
{"material": "amorphous Ta₀.₉Si₀.₁O₁.₇₈N₀.₄₅ on GaN", "family": "amorphous insulators on GaN and silicon carbide", "design": {"channel": "GaN", "host": "Ta", "guest": "Si", "share": 0.1, "nitrogen": 0.2}, "what": "one periodic stack of amorphous Ta₀.₉Si₀.₁O₁.₇₈N₀.₄₅ and GaN(0001), with two interfaces", "formula": "Ga120Ta30H18N136O66Si3", "method": "Quenched from the melt with the learned potential PET-MAD, and partly relaxed in r²SCAN with the channel's inner planes held. The barriers use this stack's line-up, HSE06 edges for the channel, and dielectric-dependent PBE0 edges for the vibrating glass. The channel is two mirrored halves, whose backs are capped with hydrogen and face each other across a gap.", "check_against_measurements": {"summary": "Barriers for holes were compared with 18 photoemission values from three groups, mostly of simple oxides on GaN. A change of insulator within one group's values was 0.63 eV off, against 1.03 eV for predicting no change, but among the metal oxides alone it was hardly better than predicting no change. Barriers for electrons failed the same check (1.6 eV off, no better than no change), and oxynitrides, the interface's own dipole and the other properties are unchecked.", "properties": {"barrier for holes": {"bar": "missed, with an error in a change of 0.63 eV, where 0.5 was allowed and predicting no change gives 1.03", "least_change_taken_as_resolved": "0.65 eV"}}, "failed": {"barrier for electrons": "an error in a change of 1.63 eV, against a bar of 0.50 and 1.60 for predicting no change"}}, "known_limit": "Against 12 measured cases on GaN and SiC, ten of this method's conduction edges were within about 0.8 eV, as often high as low. MgO's was about 3 eV too low, and that of an oxide of Al and Ti 1.5 eV too high. So a change in the barrier for electrons between insulators was no better than predicting none.", "caveats": ["By our own rule, a cell is partly crystallised if its cations' strongest Bragg peak is over half a perfect crystal's. Glassy ones have 0.15 to 0.4 of it, and some lie between.", "The hybrid's gaps of these glasses can miss those of real films by about 2 eV either way. Silica's is 9.9 eV against a measured 8.9 (Afanas'ev and Stesmans, 2000), and MgO's barriers on GaN are 2.3 eV for holes and 0.1 for electrons, against a measured 1.2 and 2.8 (Supardan and colleagues, 2019)."], "against_photoemission": "This very pair wasn't compared. In the check's Ta₂O₅ on GaN, the insulator's conduction edge over the channel's valence edge is 0.78 eV above one group's measured value, and the barrier for holes is 0.44 eV above one group's measured value. Nitrogen moves the valence edge, and this design may miss by another amount.", "quench_ps": 13.8, "partly_crystallised": false, "strongest_bragg_peak_of_the_cations": 0.227, "barriers_ev": {"electrons": 1.05, "holes": 0.039}, "r2scan_gap_at_one_k_point_ev": 1.838, "largest_force_left_ev_angstrom": 0.046, "structure_from_learned_potential": {"lattice_angstrom": [[9.567, 5.524, 0.0], [-9.567, 5.524, 0.0], [0.0, 0.0, 46.501]], "sites_fractional": [["Ga", 0.0039, 0.5019, 0.5999], ["Ga", 0.172, 0.8323, 0.6033], ["Ga", 0.0058, 0.0041, 0.6037], ["Ga", 0.1644, 0.3321, 0.6069], ["Ga", 0.338, 0.6668, 0.6023], ["Ga", 0.337, 0.1665, 0.6004], ["Ga", 0.5015, 0.5004, 0.605], ["Ga", 0.6679, 0.8384, 0.6028], ["Ga", 0.5016, 0.0013, 0.6044], ["Ga", 0.6705, 0.3364, 0.6029], ["Ga", 0.8316, 0.6685, 0.6036], ["Ga", 0.8376, 0.1734, 0.602], ["N", 0.1715, 0.6677, 0.5885], ["N", 0.3357, 0.9982, 0.5887], ["N", 0.1694, 0.1682, 0.5899], ["N", 0.3333, 0.4958, 0.5911], ["N", 0.5033, 0.8365, 0.5888], ["N", 0.5042, 0.3368, 0.5895], ["N", 0.6656, 0.6692, 0.59], ["N", 0.8388, 0.0046, 0.5899], ["N", 0.6667, 0.1687, 0.5894], ["N", 0.8348, 0.5053, 0.5891], ["N", 0.0027, 0.8337, 0.5912], ["N", 0.0041, 0.3343, 0.5883], ["Ga", 0.1678, 0.6673, 0.547], ["Ga", 0.334, 0.9992, 0.5472], ["Ga", 0.1665, 0.1674, 0.5478], ["Ga", 0.3328, 0.4984, 0.5485], ["Ga", 0.5006, 0.8342, 0.5474], ["Ga", 0.5011, 0.3345, 0.5475], ["Ga", 0.666, 0.6667, 0.5478], ["Ga", 0.8342, 0.0007, 0.5477], ["Ga", 0.6661, 0.1666, 0.5476], ["Ga", 0.8331, 0.5008, 0.5472], ["Ga", 0.0006, 0.8334, 0.5481], ["Ga", 0.0011, 0.3329, 0.5471], ["N", 0.0, 0.5, 0.5338], ["N", 0.1667, 0.8333, 0.5338], ["N", 0.0, 0.0, 0.5338], ["N", 0.1667, 0.3333, 0.5338], ["N", 0.3333, 0.6667, 0.5338], ["N", 0.3333, 0.1667, 0.5338], ["N", 0.5, 0.5, 0.5338], ["N", 0.6667, 0.8333, 0.5338], ["N", 0.5, 0.0, 0.5338], ["N", 0.6667, 0.3333, 0.5338], ["N", 0.8333, 0.6667, 0.5338], ["N", 0.8333, 0.1667, 0.5338], ["Ga", 0.0, 0.5, 0.4917], ["Ga", 0.1667, 0.8333, 0.4917], ["Ga", 0.0, 0.0, 0.4917], ["Ga", 0.1667, 0.3333, 0.4917], ["Ga", 0.3333, 0.6667, 0.4917], ["Ga", 0.3333, 0.1667, 0.4917], ["Ga", 0.5, 0.5, 0.4917], ["Ga", 0.6667, 0.8333, 0.4917], ["Ga", 0.5, 0.0, 0.4917], ["Ga", 0.6667, 0.3333, 0.4917], ["Ga", 0.8333, 0.6667, 0.4917], ["Ga", 0.8333, 0.1667, 0.4917], ["N", 0.1667, 0.6667, 0.4779], ["N", 0.3333, 1.0, 0.4779], ["N", 0.1667, 0.1667, 0.4779], ["N", 0.3333, 0.5, 0.4779], ["N", 0.5, 0.8333, 0.4779], ["N", 0.5, 0.3333, 0.4779], ["N", 0.6667, 0.6667, 0.4779], ["N", 0.8333, 1.0, 0.4779], ["N", 0.6667, 0.1667, 0.4779], ["N", 0.8333, 0.5, 0.4779], ["N", 0.0, 0.8333, 0.4779], ["N", 1.0, 0.3333, 0.4779], ["Ga", 0.1667, 0.6667, 0.4358], ["Ga", 0.3333, 1.0, 0.4358], ["Ga", 0.1667, 0.1667, 0.4358], ["Ga", 0.3333, 0.5, 0.4358], ["Ga", 0.5, 0.8333, 0.4358], ["Ga", 0.5, 0.3333, 0.4358], ["Ga", 0.6667, 0.6667, 0.4358], ["Ga", 0.8333, 1.0, 0.4358], ["Ga", 0.6667, 0.1667, 0.4358], ["Ga", 0.8333, 0.5, 0.4358], ["Ga", 0.0, 0.8333, 0.4358], ["Ga", 1.0, 0.3333, 0.4358], ["N", 0.0, 0.5, 0.4221], ["N", 0.1667, 0.8333, 0.4221], ["N", 0.0, 0.0, 0.4221], ["N", 0.1667, 0.3333, 0.4221], ["N", 0.3333, 0.6667, 0.4221], ["N", 0.3333, 0.1667, 0.4221], ["N", 0.5, 0.5, 0.4221], ["N", 0.6667, 0.8333, 0.4221], ["N", 0.5, 0.0, 0.4221], ["N", 0.6667, 0.3333, 0.4221], ["N", 0.8333, 0.6667, 0.4221], ["N", 0.8333, 0.1667, 0.4221], ["Ga", 0.0, 0.5, 0.38], ["Ga", 0.1667, 0.8333, 0.38], ["Ga", 0.0, 0.0, 0.38], ["Ga", 0.1667, 0.3333, 0.38], ["Ga", 0.3333, 0.6667, 0.38], ["Ga", 0.3333, 0.1667, 0.38], ["Ga", 0.5, 0.5, 0.38], ["Ga", 0.6667, 0.8333, 0.38], ["Ga", 0.5, 0.0, 0.38], ["Ga", 0.6667, 0.3333, 0.38], ["Ga", 0.8333, 0.6667, 0.38], ["Ga", 0.8333, 0.1667, 0.38], ["N", 0.1667, 0.6667, 0.3662], ["N", 0.3333, 1.0, 0.3662], ["N", 0.1667, 0.1667, 0.3662], ["N", 0.3333, 0.5, 0.3662], ["N", 0.5, 0.8333, 0.3662], ["N", 0.5, 0.3333, 0.3662], ["N", 0.6667, 0.6667, 0.3662], ["N", 0.8333, 1.0, 0.3662], ["N", 0.6667, 0.1667, 0.3662], ["N", 0.8333, 0.5, 0.3662], ["N", 0.0, 0.8333, 0.3662], ["N", 1.0, 0.3333, 0.3662], ["H", 0.3333, 1.0, 0.3443], ["H", 0.1667, 0.1667, 0.3443], ["H", 0.3333, 0.5, 0.3443], ["H", 0.5, 0.8333, 0.3443], ["H", 0.6667, 0.6667, 0.3443], ["H", 0.6667, 0.1667, 0.3443], ["H", 0.8333, 0.5, 0.3443], ["H", 0.0, 0.8333, 0.3443], ["H", 1.0, 0.3333, 0.3443], ["Ga", 0.0044, 0.4947, 0.9991], ["Ga", 0.1689, 0.8292, 0.0002], ["Ga", 0.0021, 0.0003, 0.0007], ["Ga", 0.1692, 0.3313, 0.0013], ["Ga", 0.3348, 0.6644, 0.0019], ["Ga", 0.3314, 0.1599, 0.0007], ["Ga", 0.4988, 0.4941, 0.0001], ["Ga", 0.6698, 0.8334, 0.0006], ["Ga", 0.5032, 0.0023, 0.9984], ["Ga", 0.6662, 0.3306, 0.0003], ["Ga", 0.8332, 0.6635, 0.0073], ["Ga", 0.8352, 0.1638, 0.9971], ["N", 0.166, 0.6627, 0.014], ["N", 0.3327, 0.9946, 0.0139], ["N", 0.1668, 0.1632, 0.0148], ["N", 0.3355, 0.4978, 0.0152], ["N", 0.5031, 0.8346, 0.0132], ["N", 0.4982, 0.3274, 0.0142], ["N", 0.666, 0.6638, 0.0142], ["N", 0.8358, 0.0001, 0.0142], ["N", 0.6725, 0.168, 0.0132], ["N", 0.8376, 0.4981, 0.0135], ["N", 0.0015, 0.8321, 0.0134], ["N", 0.9999, 0.3281, 0.0139], ["Ga", 0.1662, 0.6657, 0.0559], ["Ga", 0.334, 0.9996, 0.0557], ["Ga", 0.167, 0.1667, 0.0562], ["Ga", 0.3334, 0.4994, 0.0564], ["Ga", 0.5006, 0.8344, 0.0555], ["Ga", 0.4995, 0.3323, 0.0559], ["Ga", 0.6647, 0.6664, 0.0567], ["Ga", 0.834, 0.0013, 0.0557], ["Ga", 0.668, 0.1664, 0.0552], ["Ga", 0.8341, 0.4977, 0.0564], ["Ga", 0.0021, 0.8353, 0.0565], ["Ga", 0.9994, 0.3317, 0.0555], ["N", 0.0, 0.5, 0.0696], ["N", 0.1667, 0.8333, 0.0696], ["N", 0.0, 0.0, 0.0696], ["N", 0.1667, 0.3333, 0.0696], ["N", 0.3333, 0.6667, 0.0696], ["N", 0.3333, 0.1667, 0.0696], ["N", 0.5, 0.5, 0.0696], ["N", 0.6667, 0.8333, 0.0696], ["N", 0.5, 0.0, 0.0696], ["N", 0.6667, 0.3333, 0.0696], ["N", 0.8333, 0.6667, 0.0696], ["N", 0.8333, 0.1667, 0.0696], ["Ga", 0.0, 0.5, 0.1117], ["Ga", 0.1667, 0.8333, 0.1117], ["Ga", 0.0, 0.0, 0.1117], ["Ga", 0.1667, 0.3333, 0.1117], ["Ga", 0.3333, 0.6667, 0.1117], ["Ga", 0.3333, 0.1667, 0.1117], ["Ga", 0.5, 0.5, 0.1117], ["Ga", 0.6667, 0.8333, 0.1117], ["Ga", 0.5, 0.0, 0.1117], ["Ga", 0.6667, 0.3333, 0.1117], ["Ga", 0.8333, 0.6667, 0.1117], ["Ga", 0.8333, 0.1667, 0.1117], ["N", 0.1667, 0.6667, 0.1255], ["N", 0.3333, 1.0, 0.1255], ["N", 0.1667, 0.1667, 0.1255], ["N", 0.3333, 0.5, 0.1255], ["N", 0.5, 0.8333, 0.1255], ["N", 0.5, 0.3333, 0.1255], ["N", 0.6667, 0.6667, 0.1255], ["N", 0.8333, 1.0, 0.1255], ["N", 0.6667, 0.1667, 0.1255], ["N", 0.8333, 0.5, 0.1255], ["N", 0.0, 0.8333, 0.1255], ["N", 1.0, 0.3333, 0.1255], ["Ga", 0.1667, 0.6667, 0.1676], ["Ga", 0.3333, 1.0, 0.1676], ["Ga", 0.1667, 0.1667, 0.1676], ["Ga", 0.3333, 0.5, 0.1676], ["Ga", 0.5, 0.8333, 0.1676], ["Ga", 0.5, 0.3333, 0.1676], ["Ga", 0.6667, 0.6667, 0.1676], ["Ga", 0.8333, 1.0, 0.1676], ["Ga", 0.6667, 0.1667, 0.1676], ["Ga", 0.8333, 0.5, 0.1676], ["Ga", 0.0, 0.8333, 0.1676], ["Ga", 1.0, 0.3333, 0.1676], ["N", 0.0, 0.5, 0.1813], ["N", 0.1667, 0.8333, 0.1813], ["N", 0.0, 0.0, 0.1813], ["N", 0.1667, 0.3333, 0.1813], ["N", 0.3333, 0.6667, 0.1813], ["N", 0.3333, 0.1667, 0.1813], ["N", 0.5, 0.5, 0.1813], ["N", 0.6667, 0.8333, 0.1813], ["N", 0.5, 0.0, 0.1813], ["N", 0.6667, 0.3333, 0.1813], ["N", 0.8333, 0.6667, 0.1813], ["N", 0.8333, 0.1667, 0.1813], ["Ga", 0.0, 0.5, 0.2234], ["Ga", 0.1667, 0.8333, 0.2234], ["Ga", 0.0, 0.0, 0.2234], ["Ga", 0.1667, 0.3333, 0.2234], ["Ga", 0.3333, 0.6667, 0.2234], ["Ga", 0.3333, 0.1667, 0.2234], ["Ga", 0.5, 0.5, 0.2234], ["Ga", 0.6667, 0.8333, 0.2234], ["Ga", 0.5, 0.0, 0.2234], ["Ga", 0.6667, 0.3333, 0.2234], ["Ga", 0.8333, 0.6667, 0.2234], ["Ga", 0.8333, 0.1667, 0.2234], ["N", 0.1667, 0.6667, 0.2372], ["N", 0.3333, 1.0, 0.2372], ["N", 0.1667, 0.1667, 0.2372], ["N", 0.3333, 0.5, 0.2372], ["N", 0.5, 0.8333, 0.2372], ["N", 0.5, 0.3333, 0.2372], ["N", 0.6667, 0.6667, 0.2372], ["N", 0.8333, 1.0, 0.2372], ["N", 0.6667, 0.1667, 0.2372], ["N", 0.8333, 0.5, 0.2372], ["N", 0.0, 0.8333, 0.2372], ["N", 1.0, 0.3333, 0.2372], ["H", 0.3333, 1.0, 0.2591], ["H", 0.1667, 0.1667, 0.2591], ["H", 0.3333, 0.5, 0.2591], ["H", 0.5, 0.8333, 0.2591], ["H", 0.6667, 0.6667, 0.2591], ["H", 0.6667, 0.1667, 0.2591], ["H", 0.8333, 0.5, 0.2591], ["H", 0.0, 0.8333, 0.2591], ["H", 1.0, 0.3333, 0.2591], ["O", 0.0105, 0.005, 0.9596], ["O", 0.6453, 0.9174, 0.8515], ["O", 0.8458, 0.5159, 0.6833], ["O", 0.6199, 0.004, 0.7499], ["Ta", 0.3619, 0.5283, 0.9393], ["O", 0.3565, 0.1517, 0.639], ["O", 0.9353, 0.7577, 0.7537], ["O", 0.5987, 0.4919, 0.7711], ["Ta", 0.5766, 0.4102, 0.9333], ["Ta", 0.0636, 0.1629, 0.6742], ["Ta", 0.7799, 0.3627, 0.8744], ["O", 0.2059, 0.9391, 0.7723], ["O", 0.6989, 0.3662, 0.6432], ["Si", 0.0434, 0.8337, 0.7809], ["Ta", 0.3157, 0.1405, 0.765], ["N", 0.6871, 0.5619, 0.7115], ["N", 0.4757, 0.1337, 0.7452], ["N", 0.8702, 0.3307, 0.8434], ["Ta", 0.6743, 0.0338, 0.6675], ["O", 0.8688, 0.2323, 0.7597], ["O", 0.8579, 0.0346, 0.6812], ["O", 0.3336, 0.6458, 0.9629], ["O", 0.5947, 0.9541, 0.9082], ["O", 0.1362, 0.1093, 0.7538], ["Ta", 0.8343, 0.8455, 0.6655], ["O", 0.1492, 0.3838, 0.8513], ["O", 0.5956, 0.2907, 0.8531], ["O", 0.849, 0.559, 0.867], ["O", 0.0391, 0.7114, 0.8012], ["N", 0.183, 0.33, 0.9602], ["O", 0.9969, 0.7993, 0.9071], ["O", 0.106, 0.6097, 0.852], ["Ta", 0.5743, 0.3957, 0.7338], ["O", 0.0159, 0.4182, 0.6935], ["O", 0.2019, 0.8202, 0.6422], ["N", 0.5225, 0.3092, 0.6921], ["O", 0.957, 0.81, 0.6926], ["N", 0.5096, 0.0412, 0.9597], ["N", 0.2053, 0.4998, 0.7396], ["Ta", 0.6679, 0.8672, 0.7288], ["O", 0.7077, 0.7854, 0.6969], ["O", 0.3788, 0.3098, 0.7428], ["Ta", 0.5156, 0.0602, 0.9218], ["Ta", 0.6873, 0.2002, 0.7602], ["N", 0.3912, 0.5966, 0.7978], ["N", 0.8525, 0.1539, 0.9556], ["O", 0.3691, 0.329, 0.9175], ["Ta", 0.8969, 0.6608, 0.7176], ["O", 0.036, 0.4494, 0.8014], ["O", 0.9037, 0.8397, 0.8514], ["O", 0.7321, 0.3731, 0.7425], ["Ta", 0.1566, 0.807, 0.9215], ["O", 0.8196, 0.1922, 0.6414], ["O", 0.3652, 0.6891, 0.6412], ["Ta", 0.201, 0.201, 0.9375], ["O", 0.1455, 0.7993, 0.9609], ["O", 0.779, 0.483, 0.8097], ["O", 0.9923, 0.9245, 0.7995], ["O", 0.1898, 0.448, 0.9109], ["Ta", 0.3514, 0.6402, 0.7607], ["O", 0.5497, 0.4958, 0.8249], ["Si", 0.878, 0.9132, 0.8229], ["Ta", 0.3371, 0.8111, 0.664], ["O", 0.8011, 0.6832, 0.644], ["N", 0.5104, 0.9899, 0.6454], ["O", 0.7242, 0.1989, 0.689], ["O", 0.5273, 0.4918, 0.6445], ["O", 0.698, 0.8751, 0.6426], ["N", 0.5012, 0.496, 0.96], ["O", 0.6448, 0.6713, 0.8693], ["Ta", 0.8182, 0.7132, 0.8828], ["O", 0.7261, 0.799, 0.8086], ["O", 0.0329, 0.611, 0.7259], ["O", 0.2088, 0.1352, 0.6895], ["N", 0.1285, 0.2925, 0.646], ["N", 0.5524, 0.7075, 0.7514], ["O", 0.9159, 0.0751, 0.8306], ["Ta", 0.2102, 0.556, 0.8748], ["O", 0.7139, 0.5614, 0.9138], ["O", 0.0558, 0.2313, 0.7127], ["O", 0.5963, 0.2559, 0.9099], ["O", 0.6685, 0.3757, 0.9623], ["Ta", 0.006, 0.171, 0.7503], ["N", 0.5479, 0.9051, 0.6999], ["Ta", 0.006, 0.2777, 0.8246], ["O", 0.8504, 0.9864, 0.745], ["Ta", 0.4344, 0.9527, 0.7278], ["O", 0.2935, 0.1371, 0.9616], ["O", 0.0276, 0.1514, 0.916], ["O", 0.7857, 0.867, 0.9039], ["Ta", 0.6478, 0.4727, 0.6698], ["O", 0.1788, 0.6692, 0.9055], ["Ta", 0.9648, 0.5404, 0.8219], ["Ta", 0.8738, 0.3696, 0.6666], ["O", 0.9934, 0.484, 0.6385], ["O", 0.6433, 0.2181, 0.797], ["Ta", 0.5731, 0.6259, 0.7945], ["O", 0.3982, 0.2225, 0.8001], ["N", 0.8836, 0.3404, 0.9047], ["O", 0.3184, 0.9717, 0.9105], ["O", 0.3888, 0.6864, 0.8667], ["Si", 0.13, 0.5462, 0.7138], ["Ta", 0.8535, 0.9904, 0.9384], ["Ta", 0.5904, 0.8088, 0.8815], ["O", 0.0025, 0.9913, 0.6451], ["Ta", 0.5861, 0.35, 0.8166], ["O", 0.3359, 0.8037, 0.7534], ["Ta", 0.3678, 0.1361, 0.6775], ["Ta", 0.993, 0.3268, 0.9338], ["N", 0.3352, 0.9633, 0.6946], ["O", 0.4798, 0.6534, 0.9139], ["O", 0.7193, 0.856, 0.9624], ["O", 0.0732, 0.2485, 0.7895], ["O", 0.0032, 0.4594, 0.9604], ["O", 0.2452, 0.6733, 0.6936]]}, "structure_after_r2scan": {"lattice_angstrom": [[9.567, 5.524, 0.0], [-9.567, 5.524, 0.0], [0.0, 0.0, 46.501]], "sites_fractional": [["Ga", 0.001, 0.5013, 0.6002], ["Ga", 0.1687, 0.8314, 0.6032], ["Ga", 0.0036, 0.0034, 0.604], ["Ga", 0.1633, 0.3322, 0.6064], ["Ga", 0.3355, 0.6666, 0.6024], ["Ga", 0.3347, 0.1656, 0.6008], ["Ga", 0.4984, 0.5004, 0.6039], ["Ga", 0.6657, 0.8373, 0.6037], ["Ga", 0.4991, 0.9996, 0.6052], ["Ga", 0.6672, 0.3362, 0.6025], ["Ga", 0.8287, 0.6685, 0.604], ["Ga", 0.8344, 0.173, 0.6023], ["N", 0.169, 0.6673, 0.5886], ["N", 0.3336, 0.9969, 0.589], ["N", 0.1674, 0.167, 0.5898], ["N", 0.331, 0.4968, 0.5905], ["N", 0.5018, 0.8358, 0.5892], ["N", 0.501, 0.3358, 0.5892], ["N", 0.664, 0.6697, 0.5899], ["N", 0.8362, 0.0039, 0.5904], ["N", 0.6632, 0.1676, 0.5895], ["N", 0.8324, 0.5055, 0.5892], ["N", 0.0002, 0.8331, 0.5912], ["N", 0.0014, 0.3339, 0.5884], ["Ga", 0.1676, 0.6672, 0.5471], ["Ga", 0.334, 0.9991, 0.5475], ["Ga", 0.1663, 0.1671, 0.5479], ["Ga", 0.3325, 0.4988, 0.5483], ["Ga", 0.5006, 0.8343, 0.5477], ["Ga", 0.5006, 0.3342, 0.5474], ["Ga", 0.666, 0.6671, 0.5479], ["Ga", 0.8338, 0.0005, 0.548], ["Ga", 0.6654, 0.1662, 0.5477], ["Ga", 0.8329, 0.501, 0.5474], ["Ga", 0.0001, 0.8332, 0.5482], ["Ga", 0.0008, 0.3329, 0.5473], ["N", 0.0, 0.5, 0.5338], ["N", 0.1667, 0.8333, 0.5338], ["N", 0.0, 0.0, 0.5338], ["N", 0.1667, 0.3333, 0.5338], ["N", 0.3333, 0.6667, 0.5338], ["N", 0.3333, 0.1667, 0.5338], ["N", 0.5, 0.5, 0.5338], ["N", 0.6667, 0.8333, 0.5338], ["N", 0.5, 0.0, 0.5338], ["N", 0.6667, 0.3333, 0.5338], ["N", 0.8333, 0.6667, 0.5338], ["N", 0.8333, 0.1667, 0.5338], ["Ga", 0.0, 0.5, 0.4917], ["Ga", 0.1667, 0.8333, 0.4917], ["Ga", 0.0, 0.0, 0.4917], ["Ga", 0.1667, 0.3333, 0.4917], ["Ga", 0.3333, 0.6667, 0.4917], ["Ga", 0.3333, 0.1667, 0.4917], ["Ga", 0.5, 0.5, 0.4917], ["Ga", 0.6667, 0.8333, 0.4917], ["Ga", 0.5, 0.0, 0.4917], ["Ga", 0.6667, 0.3333, 0.4917], ["Ga", 0.8333, 0.6667, 0.4917], ["Ga", 0.8333, 0.1667, 0.4917], ["N", 0.1667, 0.6667, 0.4779], ["N", 0.3333, 1.0, 0.4779], ["N", 0.1667, 0.1667, 0.4779], ["N", 0.3333, 0.5, 0.4779], ["N", 0.5, 0.8333, 0.4779], ["N", 0.5, 0.3333, 0.4779], ["N", 0.6667, 0.6667, 0.4779], ["N", 0.8333, 1.0, 0.4779], ["N", 0.6667, 0.1667, 0.4779], ["N", 0.8333, 0.5, 0.4779], ["N", 0.0, 0.8333, 0.4779], ["N", 1.0, 0.3333, 0.4779], ["Ga", 0.1667, 0.6667, 0.4358], ["Ga", 0.3333, 1.0, 0.4358], ["Ga", 0.1667, 0.1667, 0.4358], ["Ga", 0.3333, 0.5, 0.4358], ["Ga", 0.5, 0.8333, 0.4358], ["Ga", 0.5, 0.3333, 0.4358], ["Ga", 0.6667, 0.6667, 0.4358], ["Ga", 0.8333, 1.0, 0.4358], ["Ga", 0.6667, 0.1667, 0.4358], ["Ga", 0.8333, 0.5, 0.4358], ["Ga", 0.0, 0.8333, 0.4358], ["Ga", 1.0, 0.3333, 0.4358], ["N", 0.0, 0.5, 0.4221], ["N", 0.1667, 0.8333, 0.4221], ["N", 0.0, 0.0, 0.4221], ["N", 0.1667, 0.3333, 0.4221], ["N", 0.3333, 0.6667, 0.4221], ["N", 0.3333, 0.1667, 0.4221], ["N", 0.5, 0.5, 0.4221], ["N", 0.6667, 0.8333, 0.4221], ["N", 0.5, 0.0, 0.4221], ["N", 0.6667, 0.3333, 0.4221], ["N", 0.8333, 0.6667, 0.4221], ["N", 0.8333, 0.1667, 0.4221], ["Ga", 0.0, 0.5, 0.38], ["Ga", 0.1667, 0.8333, 0.38], ["Ga", 0.0, 0.0, 0.38], ["Ga", 0.1667, 0.3333, 0.38], ["Ga", 0.3333, 0.6667, 0.38], ["Ga", 0.3333, 0.1667, 0.38], ["Ga", 0.5, 0.5, 0.38], ["Ga", 0.6667, 0.8333, 0.38], ["Ga", 0.5, 0.0, 0.38], ["Ga", 0.6667, 0.3333, 0.38], ["Ga", 0.8333, 0.6667, 0.38], ["Ga", 0.8333, 0.1667, 0.38], ["N", 0.1667, 0.6667, 0.3662], ["N", 0.3333, 1.0, 0.3662], ["N", 0.1667, 0.1667, 0.3662], ["N", 0.3333, 0.5, 0.3662], ["N", 0.5, 0.8333, 0.3662], ["N", 0.5, 0.3333, 0.3662], ["N", 0.6667, 0.6667, 0.3662], ["N", 0.8333, 1.0, 0.3662], ["N", 0.6667, 0.1667, 0.3662], ["N", 0.8333, 0.5, 0.3662], ["N", 0.0, 0.8333, 0.3662], ["N", 1.0, 0.3333, 0.3662], ["H", 0.3333, 1.0, 0.3443], ["H", 0.1667, 0.1667, 0.3443], ["H", 0.3333, 0.5, 0.3443], ["H", 0.5, 0.8333, 0.3443], ["H", 0.6667, 0.6667, 0.3443], ["H", 0.6667, 0.1667, 0.3443], ["H", 0.8333, 0.5, 0.3443], ["H", 0.0, 0.8333, 0.3443], ["H", 1.0, 0.3333, 0.3443], ["Ga", 0.0029, 0.4961, 0.9992], ["Ga", 0.1655, 0.8295, 0.0005], ["Ga", 0.0022, 0.0026, 0.0002], ["Ga", 0.168, 0.3335, 0.0009], ["Ga", 0.334, 0.6665, 0.0019], ["Ga", 0.332, 0.1631, 0.0005], ["Ga", 0.4971, 0.4971, 0.9997], ["Ga", 0.6715, 0.8349, 0.0001], ["Ga", 0.5008, 0.003, 0.9973], ["Ga", 0.6646, 0.3339, 0.9994], ["Ga", 0.8328, 0.6652, 0.0064], ["Ga", 0.8333, 0.1649, 0.9966], ["N", 0.1649, 0.664, 0.0141], ["N", 0.331, 0.9958, 0.0136], ["N", 0.167, 0.1657, 0.0145], ["N", 0.334, 0.4997, 0.0151], ["N", 0.5041, 0.8365, 0.0126], ["N", 0.498, 0.3309, 0.0141], ["N", 0.6655, 0.6649, 0.0141], ["N", 0.8364, 0.0027, 0.014], ["N", 0.6699, 0.1695, 0.0123], ["N", 0.8363, 0.4994, 0.0134], ["N", 0.9996, 0.8343, 0.0138], ["N", 0.9983, 0.329, 0.0137], ["Ga", 0.1661, 0.6658, 0.0559], ["Ga", 0.3338, 0.9999, 0.0555], ["Ga", 0.167, 0.167, 0.056], ["Ga", 0.3331, 0.4994, 0.0562], ["Ga", 0.5009, 0.8348, 0.0551], ["Ga", 0.4995, 0.3329, 0.0557], ["Ga", 0.6647, 0.6664, 0.0564], ["Ga", 0.8342, 0.0017, 0.0555], ["Ga", 0.6677, 0.1667, 0.0547], ["Ga", 0.8338, 0.498, 0.0562], ["Ga", 0.0015, 0.8354, 0.0565], ["Ga", 0.9991, 0.3317, 0.0553], ["N", 0.0, 0.5, 0.0696], ["N", 0.1667, 0.8333, 0.0696], ["N", 0.0, 0.0, 0.0696], ["N", 0.1667, 0.3333, 0.0696], ["N", 0.3333, 0.6667, 0.0696], ["N", 0.3333, 0.1667, 0.0696], ["N", 0.5, 0.5, 0.0696], ["N", 0.6667, 0.8333, 0.0696], ["N", 0.5, 0.0, 0.0696], ["N", 0.6667, 0.3333, 0.0696], ["N", 0.8333, 0.6667, 0.0696], ["N", 0.8333, 0.1667, 0.0696], ["Ga", 0.0, 0.5, 0.1117], ["Ga", 0.1667, 0.8333, 0.1117], ["Ga", 0.0, 0.0, 0.1117], ["Ga", 0.1667, 0.3333, 0.1117], ["Ga", 0.3333, 0.6667, 0.1117], ["Ga", 0.3333, 0.1667, 0.1117], ["Ga", 0.5, 0.5, 0.1117], ["Ga", 0.6667, 0.8333, 0.1117], ["Ga", 0.5, 0.0, 0.1117], ["Ga", 0.6667, 0.3333, 0.1117], ["Ga", 0.8333, 0.6667, 0.1117], ["Ga", 0.8333, 0.1667, 0.1117], ["N", 0.1667, 0.6667, 0.1255], ["N", 0.3333, 1.0, 0.1255], ["N", 0.1667, 0.1667, 0.1255], ["N", 0.3333, 0.5, 0.1255], ["N", 0.5, 0.8333, 0.1255], ["N", 0.5, 0.3333, 0.1255], ["N", 0.6667, 0.6667, 0.1255], ["N", 0.8333, 1.0, 0.1255], ["N", 0.6667, 0.1667, 0.1255], ["N", 0.8333, 0.5, 0.1255], ["N", 0.0, 0.8333, 0.1255], ["N", 1.0, 0.3333, 0.1255], ["Ga", 0.1667, 0.6667, 0.1676], ["Ga", 0.3333, 1.0, 0.1676], ["Ga", 0.1667, 0.1667, 0.1676], ["Ga", 0.3333, 0.5, 0.1676], ["Ga", 0.5, 0.8333, 0.1676], ["Ga", 0.5, 0.3333, 0.1676], ["Ga", 0.6667, 0.6667, 0.1676], ["Ga", 0.8333, 1.0, 0.1676], ["Ga", 0.6667, 0.1667, 0.1676], ["Ga", 0.8333, 0.5, 0.1676], ["Ga", 0.0, 0.8333, 0.1676], ["Ga", 1.0, 0.3333, 0.1676], ["N", 0.0, 0.5, 0.1813], ["N", 0.1667, 0.8333, 0.1813], ["N", 0.0, 0.0, 0.1813], ["N", 0.1667, 0.3333, 0.1813], ["N", 0.3333, 0.6667, 0.1813], ["N", 0.3333, 0.1667, 0.1813], ["N", 0.5, 0.5, 0.1813], ["N", 0.6667, 0.8333, 0.1813], ["N", 0.5, 0.0, 0.1813], ["N", 0.6667, 0.3333, 0.1813], ["N", 0.8333, 0.6667, 0.1813], ["N", 0.8333, 0.1667, 0.1813], ["Ga", 0.0, 0.5, 0.2234], ["Ga", 0.1667, 0.8333, 0.2234], ["Ga", 0.0, 0.0, 0.2234], ["Ga", 0.1667, 0.3333, 0.2234], ["Ga", 0.3333, 0.6667, 0.2234], ["Ga", 0.3333, 0.1667, 0.2234], ["Ga", 0.5, 0.5, 0.2234], ["Ga", 0.6667, 0.8333, 0.2234], ["Ga", 0.5, 0.0, 0.2234], ["Ga", 0.6667, 0.3333, 0.2234], ["Ga", 0.8333, 0.6667, 0.2234], ["Ga", 0.8333, 0.1667, 0.2234], ["N", 0.1667, 0.6667, 0.2372], ["N", 0.3333, 1.0, 0.2372], ["N", 0.1667, 0.1667, 0.2372], ["N", 0.3333, 0.5, 0.2372], ["N", 0.5, 0.8333, 0.2372], ["N", 0.5, 0.3333, 0.2372], ["N", 0.6667, 0.6667, 0.2372], ["N", 0.8333, 1.0, 0.2372], ["N", 0.6667, 0.1667, 0.2372], ["N", 0.8333, 0.5, 0.2372], ["N", 0.0, 0.8333, 0.2372], ["N", 1.0, 0.3333, 0.2372], ["H", 0.3333, 1.0, 0.2591], ["H", 0.1667, 0.1667, 0.2591], ["H", 0.3333, 0.5, 0.2591], ["H", 0.5, 0.8333, 0.2591], ["H", 0.6667, 0.6667, 0.2591], ["H", 0.6667, 0.1667, 0.2591], ["H", 0.8333, 0.5, 0.2591], ["H", 0.0, 0.8333, 0.2591], ["H", 1.0, 0.3333, 0.2591], ["O", 0.019, 0.0157, 0.9592], ["O", 0.6271, 0.9169, 0.849], ["O", 0.8284, 0.5129, 0.6838], ["O", 0.6151, 0.0244, 0.7525], ["Ta", 0.3489, 0.5311, 0.9388], ["O", 0.3529, 0.1487, 0.6392], ["O", 0.9102, 0.7569, 0.7535], ["O", 0.5758, 0.4996, 0.7702], ["Ta", 0.5609, 0.4116, 0.9333], ["Ta", 0.0657, 0.1686, 0.6742], ["Ta", 0.7552, 0.3768, 0.8763], ["O", 0.1794, 0.948, 0.7676], ["O", 0.6913, 0.3695, 0.6425], ["Si", 0.0216, 0.8437, 0.7795], ["Ta", 0.295, 0.1517, 0.7641], ["N", 0.6646, 0.5689, 0.7085], ["N", 0.4643, 0.1447, 0.7449], ["N", 0.8376, 0.3357, 0.8467], ["Ta", 0.6689, 0.0341, 0.6688], ["O", 0.8625, 0.2673, 0.7569], ["O", 0.862, 0.0484, 0.6787], ["O", 0.3219, 0.6472, 0.963], ["O", 0.5389, 0.9509, 0.9026], ["O", 0.1251, 0.1475, 0.7595], ["Ta", 0.8337, 0.8498, 0.6663], ["O", 0.1216, 0.394, 0.8524], ["O", 0.5731, 0.3122, 0.8537], ["O", 0.8375, 0.5775, 0.8655], ["O", 0.0236, 0.7289, 0.8015], ["N", 0.1749, 0.3328, 0.96], ["O", 0.9617, 0.8041, 0.9096], ["O", 0.0879, 0.6228, 0.8523], ["Ta", 0.5563, 0.4071, 0.7321], ["O", 0.0016, 0.4186, 0.6933], ["O", 0.1923, 0.8173, 0.6427], ["N", 0.5091, 0.3107, 0.6914], ["O", 0.95, 0.8018, 0.6925], ["N", 0.494, 0.0327, 0.9587], ["N", 0.1706, 0.4818, 0.7417], ["Ta", 0.6788, 0.895, 0.7323], ["O", 0.7282, 0.8183, 0.7012], ["O", 0.3602, 0.3147, 0.7397], ["Ta", 0.4776, 0.0588, 0.9214], ["Ta", 0.6764, 0.2224, 0.76], ["N", 0.3716, 0.6101, 0.7952], ["N", 0.845, 0.1498, 0.9549], ["O", 0.3577, 0.3382, 0.9171], ["Ta", 0.8771, 0.6545, 0.7178], ["O", 0.9871, 0.4543, 0.804], ["O", 0.882, 0.8516, 0.8509], ["O", 0.7204, 0.3962, 0.7414], ["Ta", 0.1229, 0.8088, 0.9229], ["O", 0.8086, 0.1933, 0.6411], ["O", 0.3531, 0.6854, 0.6414], ["Ta", 0.1933, 0.2031, 0.9378], ["O", 0.1201, 0.7939, 0.9621], ["O", 0.7543, 0.5077, 0.811], ["O", 0.9741, 0.9354, 0.7986], ["O", 0.1706, 0.4533, 0.9114], ["Ta", 0.3384, 0.6431, 0.758], ["O", 0.5163, 0.5032, 0.8235], ["Si", 0.8594, 0.9263, 0.8218], ["Ta", 0.3241, 0.8054, 0.6645], ["O", 0.7949, 0.6869, 0.6442], ["N", 0.5019, 0.9824, 0.6464], ["O", 0.7146, 0.203, 0.6886], ["O", 0.5159, 0.4932, 0.6433], ["O", 0.6906, 0.8708, 0.6438], ["N", 0.4929, 0.5052, 0.9596], ["O", 0.6209, 0.675, 0.8687], ["Ta", 0.795, 0.7245, 0.8818], ["O", 0.7102, 0.8104, 0.8069], ["O", 0.021, 0.6148, 0.7255], ["O", 0.1972, 0.1181, 0.6898], ["N", 0.1325, 0.2932, 0.6452], ["N", 0.546, 0.7209, 0.7515], ["O", 0.8934, 0.086, 0.8291], ["Ta", 0.1863, 0.5654, 0.8755], ["O", 0.6931, 0.5533, 0.9109], ["O", 0.0701, 0.248, 0.7108], ["O", 0.5739, 0.2548, 0.9099], ["O", 0.6602, 0.3827, 0.9619], ["Ta", 0.0206, 0.2366, 0.75], ["N", 0.5573, 0.9225, 0.703], ["Ta", 0.9775, 0.2907, 0.8258], ["O", 0.8581, 0.0368, 0.7448], ["Ta", 0.431, 0.9627, 0.7297], ["O", 0.3076, 0.1598, 0.9613], ["O", 0.0208, 0.153, 0.9154], ["O", 0.7584, 0.877, 0.9029], ["Ta", 0.6333, 0.4733, 0.669], ["O", 0.157, 0.6795, 0.9061], ["Ta", 0.9374, 0.5651, 0.8241], ["Ta", 0.8601, 0.3705, 0.666], ["O", 0.9859, 0.4856, 0.6387], ["O", 0.6352, 0.2452, 0.7966], ["Ta", 0.5559, 0.639, 0.793], ["O", 0.3783, 0.2286, 0.7992], ["N", 0.8685, 0.3542, 0.9059], ["O", 0.2774, 0.982, 0.9132], ["O", 0.3643, 0.6922, 0.8651], ["Si", 0.1128, 0.5433, 0.7142], ["Ta", 0.8541, 0.9942, 0.9376], ["Ta", 0.5615, 0.8132, 0.8795], ["O", 0.9989, 0.9874, 0.6451], ["Ta", 0.5623, 0.3642, 0.8167], ["O", 0.3224, 0.8065, 0.7535], ["Ta", 0.3609, 0.1309, 0.6778], ["Ta", 0.9793, 0.3322, 0.9328], ["N", 0.3357, 0.9596, 0.695], ["O", 0.4588, 0.6551, 0.9124], ["O", 0.73, 0.8551, 0.9625], ["O", 0.0615, 0.285, 0.7916], ["O", 0.9917, 0.4597, 0.9605], ["O", 0.2422, 0.6682, 0.6959]]}, "definitions": "The barrier for holes is the channel's valence edge less the insulator's, and that for electrons is the insulator's conduction edge less the channel's. By our own rule, the glass's valence edge passes over one filled level for every 20 anions, which in oxides usually puts it 0.2 to 0.7 eV under the highest, and with nitrogen can put it further. Its conduction edge passes over up to as many empty levels that are spread over fewer than ten atoms.", "run_times": ["r²SCAN and HSE06 on the channel's crystal (4 atoms): 11 s on 16 vCPUs (Intel Xeon).", "melt, quench and vibrations of the glass with PET-MAD, 6 runs (100 atoms): 990 to 1,736 s each on 4 vCPUs (AMD EPYC, Intel Xeon).", "r²SCAN relaxation of the glass in the DFT code, 6 runs (100 atoms): 246 to 789 s each on 16 vCPUs (Intel Xeon).", "levels of the glass in the DFT code, once with HSE06 and twice with dielectric-dependent PBE0, 6 runs (100 atoms): 361 to 984 s each on 16 vCPUs (Intel Xeon).", "melt and quench of the insulator on the channel with PET-MAD, 10 runs (283 atoms): 893 to 1,478 s each on 16 vCPUs (AMD EPYC, Intel Xeon).", "r²SCAN relaxation of the stack in the DFT code, 10 runs (373 atoms): 427 to 1,465 s each on 16 vCPUs (Intel Xeon)."]}